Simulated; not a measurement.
{"formula": "InGaS2", "space_group": "I4/mcm", "property": "relaxed structure and formation energy", "method": {"name": "r²SCAN", "program": "dft", "known_error": "On compounds other than oxides and halides in our tests, it missed measured formation enthalpies by 0.06 eV per atom and volumes by 1.6% on average. Its competing phases and elements may have used any of our builds. Put on one zero, their energies agreed within 0.13 meV per atom in nine of ten, but about one magnetic run in fifty ended in another state."}, "notes": ["A learned potential took the relaxation's first steps, and DFT finished it. No distortion of lower symmetry was looked for, except any that an order of spins or orbitals brings, so the crystal may be unstable against one.", "The hull is built from a list of measured and predicted phases of these elements, in the same method. Most of those were relaxed by a learned potential and then loosely by DFT, which in a few left the potential's cell as it was.", "The states at the Fermi level are averaged over about 0.1 eV.", "Our list of phases has no other structure of this formula, so none was compared."], "structure": {"cell": {"a": 7.892, "c": 5.907}, "sites": [["In", "4c", 0, 0, 0], ["Ga", "4b", 0, 0.5, 0.25], ["S", "8h", 0.156, 0.656, 0]], "relaxed_in": "r²SCAN", "before_relaxation": {"source": "a calculated one from the Alexandria database", "space_group": "I4/mcm", "cell": {"a": 7.977, "c": 5.999}, "sites": [["In", "4c", 0, 0, 0], ["Ga", "4b", 0, 0.5, 0.25], ["S", "8h", 0.1553, 0.6553, 0]]}}, "values": {"formation_energy_eV_per_atom": -0.723, "energy_above_hull_meV_per_atom": 19, "cohesive_energy_eV_per_atom": 3.51, "band_gap_eV": 0.0, "states_at_fermi_level_per_eV_per_atom": 0.03, "unenhanced_sommerfeld_coefficient_mJ_per_K2_per_mol_of_atoms": 0.06, "density_g_per_cm3": 4.49, "volume_Å3_per_atom": 23.0, "magnetic_order": "none", "dimensions_of_bonding": 3, "is_polar": false, "nearest_neighbours_Å": {"Ga–S": 2.28, "In–In": 2.95}, "neighbours": {"In": "2 In at 2.95 Å and 4 S at 2.98 Å", "Ga": "4 S at 2.28 Å [GaS₄ tetrahedron, angles 99 to 115°]", "S": "2 Ga at 2.28 Å (81° apart) and 2 In at 2.98 Å"}, "shortest_distances_of_other_pairs_Å": {"Ga–Ga": 2.95}, "lowest_mixture_of_other_formulas": [{"formula": "GaS", "space_group": "P6_3/mmc", "share_of_atoms": 0.5, "formation_energy_eV_per_atom": -0.777, "structure_is_from": "the Materials Project"}, {"formula": "InS", "space_group": "P6_3/mmc", "share_of_atoms": 0.5, "formation_energy_eV_per_atom": -0.707, "structure_is_by_analogy": true}], "energy_above_that_mixture_meV_per_atom": 19}, "notes_on_the_results": {"notes": ["Through its 4 S, In shares corners with 4 In (In–S–In 139°) and 8 Ga. Through its 4 S, Ga shares edges with 2 Ga, and corners with 8 In.", "The formation energy is relative to tetragonal In, α-Ga and orthorhombic S₈.", "The InS in the mixture lies 5 meV per atom below a measured form, which is in space group Pnnm (COD 1540925).", "The relaxed crystal is itself among the listed phases, one from Alexandria.", "No moments survive from a start with parallel spins.", "It has no gap, as the valence and conduction bands overlap, by at least 0.23 eV."]}, "run_times": {"relaxation_and_ground_state": ["The learned potential PET-MAD, first guess at the structure, which DFT may not use (8 atoms): 16 s on 4 vCPUs (AMD EPYC).", "r²SCAN single point, 3 runs (8 atoms): from 5 s (192 k-points, light settings) to 8 s (192 k-points, spin-polarised, light settings) on 4 vCPUs (AMD EPYC), summing to 21 s.", "r²SCAN relaxation, 2 runs (8 atoms): 12 s (96 k-points, 6 steps) and 15 s (256 k-points, 4 steps) on 4 vCPUs (AMD EPYC).", "r²SCAN relaxation (8 atoms, 500 k-points, 5 steps): 11 s on 16 vCPUs (AMD EPYC).", "r²SCAN single point with band energies, 2 runs (8 atoms, 256 k-points): 7 s (bands at 146 k-points) and 12 s (bands at 426 k-points) on 16 vCPUs (AMD EPYC).", "r²SCAN single point with band energies, 2 runs (8 atoms, 256 k-points): 11 s (bands at 22 k-points) and 12 s (bands at 36 k-points) on 4 vCPUs (AMD EPYC).", "Together these used 14 vCPU-minutes."]}}